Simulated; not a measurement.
{"formula": "Mg4Rh5Ge", "space_group": "P4/mmm", "property": "optical response and colour of a metal", "method": {"name": "r²SCAN", "program": "dft", "known_error": "In our tests on 21 metals, its reflectance near 633 nm missed the measured one by 4 percentage points in the median, but by 19 to 28 in copper, TiN and AuAl₂, and in an earlier test by 38 in VN."}, "notes": ["The spectrum is that of independent particles, without local fields or spin–orbit coupling. The free electrons' damping isn't calculated, but taken as 0.1 eV. The transitions between bands are smeared by 0.1 eV, and their lifetimes, which would smooth peaks and dips, are left out.", "A reflectance is a flat surface's at normal incidence, and the colour is that of its mirror reflection in daylight. They and ε are means over polarisations. The film is free-standing and has that mean ε, and the sunlight is AM1.5G. The sphere is far smaller than the wavelength, and a value for a range is a mean over photon energy.", "The lowest plasmon is taken as the first energy at which ε₁ rises through zero with an ε₂ under 2, or under 5 if that zero is sharp. The strongest peak of energy loss can lie far higher. Over 8 eV ε₁ often grazes zero, so the plasmon can be many eV wide, and another zero could have counted. Its energy hasn't been tested against measurement."], "values": {"unscreened_plasma_energy_of_free_electrons_eV": 5.23, "least_unscreened_plasma_energy_over_polarisations_eV": 3.74, "polarisation_of_plasmon_and_onset": "across c", "lowest_plasmon_eV": 17.72, "interband_onset_eV": null, "reflectance_percent": {"450 nm": 47, "550 nm": 55, "633 nm": 56, "650 nm": 56}, "permittivity_at_633_nm": {"ε1": -4.7, "ε2": 15}, "interband_ε2": {"0.5 eV": 65, "0.75 eV": 41, "1 eV": 21, "1.25 eV": 17, "1.5 eV": 18, "2 eV": 15, "3 eV": 9.2, "5 eV": 6.8}, "plasmonic_quality_−ε1/ε2_at_633_nm": 0.31, "colour_CIELAB": {"L*": 79, "a*": -2, "b*": 7, "C*": 7}, "sunlight_absorbed_by_an_opaque_piece_percent": 38, "daylight_through_a_10_nm_film_percent": 31, "width_of_hyperbolic_range_eV": 0.0, "absorption_of_a_small_sphere_in_water_um2_per_um3": {"400 to 700 nm": 23, "700 to 1350 nm": 6.5}, "mean_interband_ε2_from_800_to_2500_nm": 29}, "structure": {"cell": {"a": 3.06, "c": 15.49}, "sites": [["Mg", "2g", 0, 0, 0.1002], ["Mg", "2g", 0, 0, 0.2986], ["Rh", "1c", 0.5, 0.5, 0], ["Rh", "2h", 0.5, 0.5, 0.2009], ["Rh", "2h", 0.5, 0.5, 0.4099], ["Ge", "1b", 0, 0, 0.5]], "relaxed_in": "r²SCAN", "starting_structure": "a calculated one from the Alexandria database"}, "ground_state": {"method": "r²SCAN", "program": "dft", "energy_above_hull_meV_per_atom": 73, "magnetic_order": "none"}, "notes_on_the_results": {"notes": ["The free electrons' plasma energy is 5.23 eV (5.8 across c and 3.7 along c). The plasmon is given for light polarised across c, where the crystal conducts best. That polarisation's ε₁ first rises through zero at 4.29 eV, but with an ε₂ of 6.0 that is too damped to count as a plasmon. The lowest zero that is sharp, or has little loss, is the plasmon at 17.72 eV.", "Up to 8 eV, the mean ε₂ of the transitions between bands has a local peak of 7.8 at 5.2 eV. For light polarised across c, the ε₂ of the transitions between bands is already over 1 at 0.3 eV, the lowest energy that is looked at, so no onset is given. A clear window, in which it stays under 1 just above the plasmon, is looked for only where the plasmon lies under 5 eV.", "At 633 nm, depending on the polarisation, it reflects 53% across c and 62% along c, a contrast of 9 points.", "Between 0.5 and 5 eV, a small sphere of it in water absorbs with its most prominent peak at 4.24 eV, where its cross-section for each volume is 59 μm² per μm³ and ε is −0.52 + 5.9i for the polarisation that absorbs most. The sphere's plasmon needs ε₁ near −3.5 and a small ε₂.", "From 7.16 eV to 7.75 eV, ε₁ is negative for one polarisation and positive for another, and that is the widest of several such stretches. But to count as hyperbolic it has to be larger in size than ε₂ in both, and no such range is 0.05 eV wide. Within that stretch it comes nearest at 7.42 eV, where ε is −0.48 + 3.6i across c and 0.43 + 3.4i along c."]}, "run_times": {"this_property": ["r²SCAN single point with independent-particle optics (10 atoms, 392 k-points, 141 bands, k·p interpolation between the k-points): 2.2 min on 4 vCPUs (Intel Xeon)."]}}